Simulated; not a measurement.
{"formula": "BaTiO3", "space_group": "R3m", "property": "point defect", "of": {"defect": "interstitial Mo"}, "method": {"name": "DD-RSH-CAM supercell at one k-point, with the atoms relaxed from where r²SCAN left them after a search in PBEsol, and corrected for its size, with r²SCAN's changes of energy in a larger supercell of 130 atoms", "program": "VASP 6.6.1, with our DFT code for the band gap and the permittivities, and pydefect 0.10.1 for the correction", "known_error": "Only four levels of V to Ni in semiconductors were checked, which were 0.5 eV from measured ones on average and up to 1.2; those tests had no larger supercell, no relaxation in the hybrid and no 4d or 5d guest. This method failed a later check on impurities of many sorts, though it would have passed without the cases in Ge. It missed 6 of 24 measured levels, and we allowed at most a fifth. With each missed one put at a band edge, it was off by 19% of the gap on average, and a guess of mid-gap by 28%. That leaves out 82 more, which it hadn't settled or hadn't been run for. Of the 17 in hosts other than Ge it missed 3, and was off by 14%, against that guess's 25%."}, "notes": ["Charges from +6 to −2 were calculated, in a supercell of 60 atoms whose images lie 9.8 Å apart. There, at one mean-value k-point, away from Γ, VASP relaxed 45 defect structures with PBEsol, and then, with r²SCAN, the best at each charge that the defect held. A relaxation stops, often at its first step in the second functional, once it is predicted to gain under 4 meV more in the first or 8 meV in the second, and that gain is counted. One that runs out of steps may have up to 50 meV left. The size correction (after Kumagai and Oba) uses a static permittivity of 24 to 46 by axis.", "Each charge's spin was chosen at a k-point that splits degenerate levels, and in PBEsol unless another came close there, so a higher one may be the true one. Only its likeliest places were calculated, so a lower one may have been missed. Only the nearest neighbours are listed, so longer bonds may be left out.", "The remaining notes are on the crystal's structure and ground state.", "The gap in r²SCAN is typically 20 to 30% too narrow, by our tests."], "caution": "Some of these results are doubtful; see the notes after them.", "values": {"host_band_gap_eV": 5.22, "stable_charges": null, "transition_levels": [{"charges": "+6/+5", "above_valence_band_eV": null, "below_conduction_band_eV": null}, {"charges": "+5/+4", "above_valence_band_eV": null, "below_conduction_band_eV": null}, {"charges": "+4/+3", "above_valence_band_eV": null, "below_conduction_band_eV": null}, {"charges": "+3/+2", "above_valence_band_eV": null, "below_conduction_band_eV": null}, {"charges": "+2/+1", "above_valence_band_eV": null, "below_conduction_band_eV": null}, {"charges": "+1/-1", "above_valence_band_eV": null, "below_conduction_band_eV": null}]}, "structure": {"cell": {"a": 5.68, "c": 6.994}, "sites": [["Ba", "3a", 0, 0, 0], ["Ti", "3a", 0, 0, 0.4865], ["O", "9b", 0.1635, 0.8365, 0.3496]], "relaxed_in": "r²SCAN", "starting_structure": "a measured one from the Crystallography Open Database"}, "ground_state": {"method": "r²SCAN", "program": "our DFT code", "energy_above_hull_meV_per_atom": 0, "magnetic_order": "none"}, "notes_on_the_results": {"notes": ["VASP then relaxed the perfect cell and eight of the defect's structures in DD-RSH-CAM, on the same lattice. The perfect cell's atoms moved by up to 0.03 Å, which gained 0.18 eV, and the defect's structures were given the same moves beforehand. The valence-band top is the perfect cell's highest level, moved by r²SCAN's step from its k-point to the true top. The gap of 5.22 eV is DD-RSH-CAM's by our DFT code on r²SCAN's structure, plus the 0.26 eV by which relaxing widened it at the cell's k-point. DD-RSH-CAM's share of exact exchange falls from 100% at short range to 19% at long range, which is the inverse of the crystal's electronic permittivity, and is half way between at 0.3 Å. Where a band edge is made of d levels whose shell isn't full, DD-RSH-CAM's gap can be far too wide: by 1 to 3 eV in the monoxides from MnO to NiO (Liu et al., 2020, J. Phys.: Condens. Matter 32, 015502). In our tests it is 0.7 eV too wide in TiO₂, whose shell is empty, and in LiCoO₂, whose cobalt has no moment, it is 6.5 eV where HSE06 gives 4.2.", "With r²SCAN, VASP also relaxed the states that are stable or nearly so in a larger supercell, of 130 atoms whose images lie 12.7 Å apart, and corrected them likewise. That changed their energies by +0.43 eV at +6, +0.41 eV at +5, +0.10 eV at +4, +0.06 eV at +3, −0.10 eV at +2, −0.14 eV at +1, −0.10 eV at 0 and −0.25 eV at −1. DD-RSH-CAM wasn't run in that cell, and its energies at those charges are given the same changes. A still larger cell might move a level by up to as much again, either way.", "As the Fermi level rises through the gap, the defect's charge seems to go from +6 to +5, then +4, then +3, then +2, then +1, then −1. (+6/+5) isn't settled, and came out 1.53 eV above the valence-band top and 3.69 eV below the conduction-band bottom. (+5/+4) isn't settled, and came out 2.27 eV above the valence-band top and 2.95 eV below the conduction-band bottom. (+4/+3) isn't settled, and came out 2.33 eV above the valence-band top and 2.89 eV below the conduction-band bottom. (+3/+2) isn't settled, and came out 3.21 eV above the valence-band top and 2.01 eV below the conduction-band bottom. (+2/+1) isn't settled, and came out 3.49 eV above the valence-band top and 1.73 eV below the conduction-band bottom. (+1/−1) isn't settled, and came out 3.69 eV above the valence-band top and 1.54 eV below the conduction-band bottom. It takes more than one electron at once (negative U), and there the charge 0 lies 1.46 eV higher.", "Counting from the valence-band top, the study from r²SCAN's energies, in HSE06's gap of 4.0 eV, has (+6/+5) at 1.38 eV; (+5/+3) at 1.96 eV; (+3/+2) at 2.59 eV; (+2/+1) at 2.98 eV; (+1/0) at 3.68 eV; (0/−1) at 3.81 eV. That puts (+6/+5) 2.58 eV, (+5/+3) 2.00 eV, (+3/+2) 1.37 eV, (+2/+1) 0.98 eV, (+1/0) 0.28 eV and (0/−1) 0.15 eV below HSE06's conduction-band bottom.", "At a charge of +4, with two unpaired electrons and 72% of the atoms' spin on one Mo, it has 4 O at 1.82 to 1.96 Å. At a charge of +3, with three unpaired electrons and 80% of the atoms' spin on one Mo, it has 4 O at 1.96 Å. At a charge of +5, with one unpaired electron and 76% of the atoms' spin on one Mo, it has 5 O at 1.80 to 2.01 Å, and one O atom has moved 1.0 Å towards it. At a charge of +2, with four unpaired electrons and 80% of the atoms' spin on one Mo, it has 4 O at 2.05 Å. At a charge of +6, it has 5 O at 1.76 to 1.96 Å, and one O atom has moved 0.9 Å towards it.", "The defect's own relaxation in DD-RSH-CAM gained 0.27 eV at +6, 0.19 eV at +5, 0.27 eV at +4, 0.09 eV at +3, 0.08 eV at +2, 0.35 eV at +1, 0.12 eV at 0 and 1.24 eV at −1.", "The following capture's numbers are only for information, and aren't settled, since its level isn't. At a charge of +4 the defect can capture an electron from the conduction-band bottom, which frees 2.89 eV. The atoms then move, by 1.5 amu^½ Å in mass-weighted distance, and give 1.17 eV to phonons, so the emission peaks at 1.72 eV. Of that relaxation, 0.39 eV is the correction for the cell's size, mostly for the ions' polarisation beyond it. The motion and its forces are only those within the cell. By the forces that set off that motion, the phonons' mean energy is 89 meV, and so the Huang–Rhys factor is 13. That makes the band 0.76 eV wide at half its height in the cold, and 0.79 eV at 300 K. The two states' parabolas cross 0.63 eV up, which is the classical barrier to capture without light. Any error in DD-RSH-CAM's gap passes into these energies.", "Where Mo has a partly filled d or f shell, its levels are less sure, since its starting structures and spins come from semilocal functionals, and a hybrid too can misplace such a shell. At a charge of −1 the host's own atoms have taken moments in the hybrid, which the runs without spin lack. That can make it far too stable, so these levels and energies can't be trusted. At a charge of +6 the correction for the cell's size is 3.0 eV. It takes the charge as a point, and hasn't been tested here at so high a charge, so what rests on that state is less sure than usual.", "This defect has settled charges or levels only in r²SCAN, so no other functional confirms them.", "Across a series of dopants between the atoms in this crystal, r²SCAN, HSE06 and DD-RSH-CAM mostly agree on the trend of the levels that all three give as values. Among 6 dopants, 28 pairs of those levels have the same charges and lie at least 5% of the gap apart in some functional, and all three put 23 of these pairs in the same order. That leaves out any level that one of them doesn't settle, on which they may agree less. On whether a dopant can turn positive, negative, both or neither anywhere in the gap, they agree for 5 of the 5 whose stable charges all three give."]}, "run_times": {"this_property": ["Our DFT code, r²SCAN DFPT permittivity and Born charges with their ground state (5 atoms, 128 k-points, further k-points of its own for the field's response): 5 s on 4 vCPUs (AMD EPYC).", "Our DFT code, RPA@r²SCAN dielectric matrix at one q-point with its ground state (5 atoms, 2×2×2 k-mesh, 585 empty bands, 150 eV screening cutoff): 3 s on 4 vCPUs (AMD EPYC).", "Our DFT code, DD-RSH-CAM single point (5 atoms, 128 k-points): 12 s on 16 vCPUs (AMD EPYC).", "Our DFT code, DD-RSH-CAM's screened stand-in single point with band energies (5 atoms, 128 k-points, bands at 2 k-points): 19 s on 16 vCPUs (AMD EPYC).", "Our DFT code, r²SCAN single point, 2 runs (5 atoms): 6 s (128 k-points) and 8 s (9×9×9 k-mesh) on 4 vCPUs (AMD EPYC).", "Our DFT code, HSE06 single point with band energies (5 atoms, 128 k-points, bands at 2 k-points): 14 s on 16 vCPUs (AMD EPYC).", "Our DFT code, r²SCAN single point with band energies (5 atoms, 250 k-points, bands at 4 k-points): 6 s on 4 vCPUs (AMD EPYC).", "Our DFT code, r²SCAN DFPT Γ-point phonons, permittivity and Born charges with their ground state (5 atoms, 128 k-points, further k-points of its own for the field's response): 19 s on 4 vCPUs (AMD EPYC).", "pydefect, finite-size charge corrections, 65 runs: 1 to 3 s each on 4 vCPUs, summing to 2.4 min.", "Its runs, timed or not, include those on the perfect crystal, and the semilocal search for the defect's structures."]}}